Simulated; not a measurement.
{"formula": "Ac2MnScS6", "space_group": "P2_1/c", "property": "Bader charges", "method": {"name": "r²SCAN, with Bader's analysis of the density", "program": "our DFT code", "known_error": "In our tests on over 100 crystals, our DFT code's and VASP's mean charges of an element differed by 0.01 e in the median, and by about 0.3 e at most, in perchlorates, where our DFT code's match a calculation with all the electrons."}, "notes": ["Sites are numbered by element in the order of the structure's list, and are given only where an element's atoms differ by 0.05 e or more.", "A Bader charge is not an oxidation state: in a salt it's usually smaller, and in an alloy it also counts how the atoms share the space.", "Our own script averages the atoms' charges, and gives any maximum of the density on a bond between two like atoms of a non-metal or metalloid to those atoms.", "The values leave out spin–orbit coupling.", "The remaining notes are on the crystal's structure and ground state.", "r²SCAN can choose the wrong magnetic order, or give one to a crystal that really has none."], "caution": "The crystal's structure or ground state is in some doubt; see the notes after the results.", "structure": {"cell": {"a": 6.634, "b": 7.318, "c": 11.579, "beta": 124.83}, "sites": [["Mn", "2a", 0, 0, 0], ["Sc", "2d", 0.5, 0, 0.5], ["Ac", "4e", 0.2198, 0.0917, 0.7485], ["S", "4e", 0.1447, 0.1881, 0.4534], ["S", "4e", 0.259, 0.6845, 0.4564], ["S", "4e", 0.3303, 0.0112, 0.2399]], "relaxed_in": "r²SCAN", "starting_structure": "a calculated one from the Alexandria database"}, "values": {"mean_charges_e": {"Mn": 1.36, "Sc": 1.85, "Ac": 2.12, "S": -1.24}, "charges_of_unlike_sites_e": {"S1": -1.3, "S2": -1.22, "S3": -1.2}, "mean_basin_volumes_Å3": {"Mn": 10.3, "Sc": 10.1, "Ac": 23.7, "S": 27.2}}, "ground_state": {"method": "r²SCAN", "program": "our DFT code", "energy_above_hull_meV_per_atom": 28, "magnetic_order": "antiferromagnetic"}, "notes_on_the_results": {"notes": ["The remaining notes are on the crystal's structure and ground state.", "Calculated moments can open a gap as narrow as this crystal's in one that is really a metal, as r²SCAN's do in TaSe₂, though a real gap may also be wider."]}, "run_times": {"this_property": ["Our DFT code, r²SCAN single point with Bader charges (40 atoms, 96 k-points, spin-polarised): 9.8 min on 16 vCPUs (Intel Xeon)."]}}